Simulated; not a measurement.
{"material": "amorphous Si₉₁Al₉ oxynitride with 81% N", "family": "silicate glasses and oxynitrides", "design": {"base": "Si", "second": "Al", "second_percent": 9, "third": null, "third_percent": 0, "fourth": null, "fourth_percent": 0, "nitrogen": 81}, "nominal_atomic_percent": {"Al": 3.76, "N": 47.13, "O": 11.06, "Si": 38.05}, "method": "One cell of this glass, which learned potentials quenched from the melt and DFT then relaxed. One cell's values scatter about the glass's. Springs kept the hot anions from pairing. So fast a quench leaves more disorder than a real glass has, and the composition may really crystallise or unmix. VASP then calculated the cells in r²SCAN+rVV10 at one k-point, without spin. A cell counts as relaxed if no force is over 0.15 eV/Å. A learned potential proposes how the ions follow a strain or a field, and directions in which it slides are pinned. That can leave one cell's modulus a fifth too high. The moduli are Voigt's averages, an upper bound. Neighbours are counted within 1.32 times the cation's usual distance to its three nearest anions, and their means are over the cations. The mean bond length averages each kind of bond's median. The formation energy is from the elements' crystals and molecules, whose runs had their own cutoff and k-meshes, with no correction. The electrons' responses are plain r²SCAN's. The spectrum is of independent electrons on a finer mesh, with the empty bands raised by HSE06's shift. Tauc's line is fitted where α is 30,000 to 200,000 per cm, and no gap is given where it ends well below the cells' lowest transitions. The index is at 633 nm, from ε∞ in a finite field, with that spectrum's dispersion.", "check_against_measurements": {"summary": "Against measurements on dense films and bulk glasses of oxides and oxynitrides, this method's mean error, and its root-mean-square error in a change, were: density 1% low and 5% (45 cases); Young's modulus 18% low and 21% (29 cases); index 1% high and 3% (34 cases); dielectric constant κ 3% low and 37% (76 cases); Tauc gap 13% low and 23% (31 cases, and 1 with no value). Over amorphous materials of all sorts, they were 1% high and 2% for 50 bond lengths, and 1% high and 13% for 53 coordination numbers. No formation energy or thermal conductivity was compared.", "properties": {"density": {"bar": "met", "least_change_taken_as_resolved": "12%"}, "Young's modulus": {"bar": "missed, with an error in a change of 21% (23% among films), against a bar of 11% and 64% for predicting no change", "least_change_taken_as_resolved": "26%"}, "refractive index": {"bar": "missed, with an error in a change of 4.1% among films, against a bar of 3.5% and 19% for predicting no change", "least_change_taken_as_resolved": "7%"}, "dielectric constant κ": {"bar": "missed, with an error in a change of 37% (45% among films), against a bar of 15% and 90% for predicting no change", "least_change_taken_as_resolved": "57%"}, "Tauc gap": {"bar": "missed, with an error in a change of 23%, against a bar of 9% and 39% for predicting no change", "least_change_taken_as_resolved": "26%"}, "mean bond length": {"bar": "missed, with an error in a change of 2.7% among films, against a bar of 2% and 22% for predicting no change", "least_change_taken_as_resolved": "4%"}, "mean coordination number": {"bar": "missed, with an error in a change of 13% (15% among films), against a bar of 10% and 69% for predicting no change", "least_change_taken_as_resolved": "17%"}}}, "atoms_in_the_cell": {"Al": 4, "N": 46, "O": 11, "Si": 37}, "density_g_per_cm3": 3.009, "youngs_modulus_gpa": 224.936, "mean_coordination": 4.073, "mean_bond_length_angstrom": 1.741, "formation_energy_ev_per_atom": -1.43, "bulk_modulus_gpa": 168.712, "shear_modulus_gpa": 88.018, "failures": [], "structure_from_the_learned_potential": {"cubic_cell_side_angstrom": 10.28, "positions_angstrom": {"Al": [[8.527, 5.188, 5.008], [6.602, 0.018, 6.439], [2.917, 8.019, 2.78], [0.783, 9.644, 8.359]], "N": [[9.57, 10.045, 0.755], [6.939, 8.582, 0.782], [9.881, 8.468, 7.582], [4.861, 2.674, 3.967], [8.34, 2.177, 0.22], [4.185, 9.654, 8.896], [9.739, 4.114, 9.04], [0.001, 1.042, 8.708], [7.548, 1.044, 5.214], [4.922, 5.483, 5.118], [8.705, 6.956, 9.524], [8.82, 2.898, 6.783], [1.682, 8.969, 9.978], [2.504, 0.661, 4.568], [8.422, 5.021, 1.134], [7.992, 9.398, 3.145], [4.836, 9.838, 6.087], [7.362, 3.773, 4.407], [5.603, 6.031, 2.402], [2.975, 3.894, 0.582], [7.285, 4.048, 8.863], [9.686, 8.192, 4.712], [10.037, 1.042, 3.444], [1.355, 9.091, 2.597], [0.847, 5.691, 0.395], [3.841, 6.96, 9.802], [5.726, 0.751, 0.577], [8.657, 5.737, 6.872], [4.713, 4.864, 8.437], [3.78, 7.361, 7.096], [0.005, 0.355, 6.186], [1.289, 2.403, 6.524], [4.698, 2.43, 8.952], [6.004, 8.044, 4.35], [1.716, 4.172, 2.696], [6.241, 3.495, 1.546], [7.27, 1.566, 2.686], [7.738, 6.464, 4.057], [6.116, 3.196, 6.553], [9.693, 7.711, 1.697], [2.173, 5.271, 5.536], [3.398, 7.873, 4.495], [2.604, 1.423, 2.29], [4.811, 10.185, 3.236], [4.212, 8.543, 1.346], [2.178, 4.139, 8.339]], "O": [[0.703, 6.27, 8.124], [6.164, 6.107, 0.184], [3.643, 3.235, 6.216], [0.693, 2.267, 0.757], [6.152, 7.402, 8.405], [6.48, 0.565, 8.115], [2.276, 9.904, 7.133], [1.17, 6.581, 3.39], [10.054, 4.584, 4.534], [7.809, 8.941, 5.996], [3.113, 6.431, 1.875]], "Si": [[8.39, 9.022, 1.557], [10.066, 1.798, 7.178], [0.908, 4.984, 9.068], [1.315, 0.605, 3.251], [6.002, 6.381, 4.047], [9.815, 1.343, 0.028], [7.056, 7.388, 9.762], [5.247, 0.776, 9.156], [6.439, 2.942, 3.245], [1.203, 5.041, 4.101], [0.615, 9.009, 0.985], [4.666, 6.561, 8.363], [8.591, 4.289, 7.747], [2.219, 3.843, 6.629], [3.825, 1.316, 3.562], [5.523, 9.679, 1.663], [3.588, 3.763, 9.244], [7.507, 2.642, 5.718], [3.379, 8.614, 10.014], [8.442, 3.821, 10.111], [9.481, 6.869, 7.903], [5.811, 3.571, 8.177], [9.514, 6.28, 0.654], [9.506, 9.122, 6.108], [2.142, 5.187, 1.389], [4.653, 6.758, 1.095], [7.756, 8.156, 4.395], [1.985, 2.816, 1.599], [8.391, 0.75, 3.687], [4.713, 9.045, 4.577], [4.943, 3.729, 5.387], [6.72, 5.116, 1.47], [0.215, 7.884, 3.337], [6.907, 1.925, 1.096], [3.831, 9.148, 7.245], [3.51, 6.487, 5.563], [1.668, 0.81, 6.0]]}}, "structure_relaxed_by_dft": {"cubic_cell_side_angstrom": 10.278, "positions_angstrom": {"Al": [[8.524, 5.185, 5.005], [6.612, 0.018, 6.447], [2.919, 8.006, 2.777], [0.789, 9.64, 8.362]], "N": [[9.567, 10.036, 0.738], [6.936, 8.574, 0.76], [9.891, 8.463, 7.568], [4.852, 2.681, 3.97], [8.336, 2.175, 0.229], [4.191, 9.651, 8.906], [9.736, 4.124, 9.046], [10.268, 1.031, 8.702], [7.552, 1.048, 5.216], [4.91, 5.488, 5.124], [8.706, 6.953, 9.511], [8.819, 2.899, 6.779], [1.685, 8.97, 9.974], [2.504, 0.658, 4.567], [8.422, 5.029, 1.141], [7.937, 9.409, 3.118], [4.84, 9.843, 6.098], [7.334, 3.787, 4.415], [5.612, 6.04, 2.402], [2.971, 3.892, 0.582], [7.288, 4.032, 8.866], [9.663, 8.215, 4.681], [10.038, 1.032, 3.428], [1.362, 9.08, 2.592], [0.853, 5.707, 0.389], [3.849, 6.962, 9.805], [5.733, 0.741, 0.59], [8.653, 5.73, 6.865], [4.717, 4.86, 8.442], [3.772, 7.364, 7.101], [0.013, 0.358, 6.173], [1.289, 2.407, 6.524], [4.705, 2.424, 8.963], [5.999, 8.043, 4.362], [1.713, 4.163, 2.693], [6.234, 3.504, 1.546], [7.279, 1.594, 2.694], [7.739, 6.469, 4.055], [6.117, 3.201, 6.557], [9.683, 7.713, 1.694], [2.168, 5.269, 5.534], [3.391, 7.876, 4.497], [2.604, 1.422, 2.29], [4.819, 10.187, 3.248], [4.22, 8.54, 1.365], [2.182, 4.137, 8.34]], "O": [[0.703, 6.259, 8.103], [6.168, 6.112, 0.181], [3.645, 3.238, 6.224], [0.691, 2.26, 0.747], [6.153, 7.386, 8.386], [6.493, 0.555, 8.126], [2.275, 9.899, 7.138], [1.153, 6.561, 3.384], [10.048, 4.565, 4.545], [7.807, 8.945, 5.992], [3.118, 6.419, 1.884]], "Si": [[8.383, 9.025, 1.538], [10.064, 1.795, 7.173], [0.915, 4.987, 9.066], [1.319, 0.598, 3.245], [6.0, 6.377, 4.058], [9.805, 1.341, 0.021], [7.058, 7.388, 9.743], [5.255, 0.77, 9.169], [6.426, 2.954, 3.245], [1.2, 5.022, 4.101], [0.613, 9.005, 0.981], [4.66, 6.558, 8.36], [8.589, 4.285, 7.75], [2.219, 3.843, 6.629], [3.827, 1.313, 3.565], [5.551, 9.67, 1.686], [3.591, 3.76, 9.244], [7.501, 2.645, 5.72], [3.385, 8.614, 10.027], [8.443, 3.818, 10.119], [9.478, 6.867, 7.889], [5.813, 3.565, 8.182], [9.51, 6.281, 0.643], [9.511, 9.123, 6.099], [2.137, 5.184, 1.391], [4.659, 6.759, 1.095], [7.75, 8.163, 4.387], [1.982, 2.809, 1.592], [8.393, 0.759, 3.68], [4.708, 9.047, 4.587], [4.941, 3.737, 5.388], [6.718, 5.121, 1.467], [0.214, 7.874, 3.321], [6.902, 1.928, 1.102], [3.835, 9.148, 7.254], [3.502, 6.495, 5.567], [1.674, 0.815, 6.001]]}}, "run_times": ["melt and quench on the learned potential PET-MAD-S 1.6 (with VASP's single points, to correct its pressure), 6 runs (98 to 103 atoms): 5,552 to 8,098 s each on 4 vCPUs (AMD EPYC).", "r²SCAN+rVV10 relaxation in VASP, 6 runs (98 to 103 atoms): 167 to 418 s each on 16 vCPUs (AMD EPYC, Intel Xeon).", "r²SCAN response to a field in VASP, 4 runs (98 to 103 atoms): 414 to 1,037 s each on 16 vCPUs (AMD EPYC, Intel Xeon).", "r²SCAN+rVV10 force constants in VASP, 4 runs (98 to 103 atoms): 406 to 541 s each on 16 vCPUs (AMD EPYC, Intel Xeon).", "r²SCAN+rVV10 elastic constants in VASP, 6 runs (98 to 103 atoms): 556 to 787 s each on 16 vCPUs (AMD EPYC, Intel Xeon).", "HSE06 levels in VASP, 4 runs (98 to 103 atoms): 55 to 114 s each on 16 vCPUs (AMD EPYC, Intel Xeon).", "r²SCAN optical spectrum in VASP, 4 runs (98 to 103 atoms): 273 to 479 s each on 16 vCPUs (AMD EPYC, Intel Xeon)."]}